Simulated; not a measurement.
{"title": "On HfF₄(-111), one Hf atom takes 2 Me₂amd in exchange for the surface's halide", "sort": "ligand exchange", "process": "A model of a step in thermal atomic layer etching. Materials and reagents are varied systematically, so this pair needn't be a known or workable etch.", "surface": "HfF₄(-111). The reacting atom is one of the top Hf atoms, chosen for its low coordination. It starts with 6 F as neighbours, of which 2 F are terminal.", "notation": "Each energy is that of its equation's right side less the left, so it's negative where energy is released. What isn't in square brackets is a gas. Me₂amd is N,N'-dimethylacetamidinate.", "series": [{"series": "On fluorides and fluorinated surfaces, a metal atom takes 2 Me₂amd in exchange for the surface's halide", "what_changes": "the surface", "here": "HfF₄(-111)"}, {"series": "On surfaces of HfF₄, a metal atom takes 2 Me₂amd in exchange for the surface's halide", "what_changes": "the face or the site", "here": "HfF₄(-111)"}, {"series": "On HfF₄(-111), one Hf atom takes 2 of an anionic ligand in exchange for the surface's halide", "what_changes": "the ligand", "here": "Me₂amd"}, {"series": "On HfF₄(-111), one Hf atom takes one Me₂amd after another", "what_changes": "their number", "here": 2}], "method": {"slab": "The slab was cut from the crystal, at r²SCAN+rVV10's lattice, as a stoichiometric and nonpolar one whose ending the learned potential PET-MAD chose. Both its sides were relaxed in r²SCAN+rVV10 before its lowest atoms were held. For this record DFT relaxed all but the 69 held atoms of the slab's 195 (Hf₃₉F₁₅₆), in a periodic cell of 12.51 by 15.25 Å at 111° (1.78 nm²) that is 35 Å high.", "dft": "Plane-wave PAW DFT in our DFT code, with a cutoff of 570 eV (around which the plane waves fade out), the Γ point alone, Gaussian smearing of 0.02 eV and a dipole correction. Each gas is one molecule in a box, at the same cutoff. Structures were converged on r²SCAN+rVV10's own forces, to 0.03 eV/Å unless a doubt says otherwise, by our optimiser, in which a learned potential only chooses the next point. Each energy is then a single point with a search for lower electronic states, magnetic ones included. The values in HSE06-D3(BJ), rev-vdW-DF2, RPBE and ωB97M-V are such single points on r²SCAN+rVV10's structures, and not those methods' own minima or saddles. RPBE has no dispersion term, so can put a state that dispersion binds, as it does a large adsorbed molecule, far too high.", "search": "Each changed surface was searched with the potential PET-MAD-S 1.6, learned from r²SCAN without spin, with D3(BJ) added, in 144 to 480 relaxations from random starts, short hot dynamics, ligands placed anew and hops of anions. Only forms in which every ligand is whole and bonded to the reacting atom, and no other metal atom has moved by over 1.6 Å, were counted. Those counts include a deeper search, from new starts and with more moves of anions, for the surface with 2 Me₂amd on its Hf atom and 2 F fewer and the surface without its Hf atom and 4 F. The vacancy was also searched without the limit on moves, which gained 0.1 eV at most. Molecules' shapes and spins were searched with the learned potential OrbMol-v2. DFT relaxed the lowest one or few of each, and its own lowest is given. A lower form may exist.", "crystal": "The bulk crystal is HfF₄ in the space group C2/c, relaxed in r²SCAN+rVV10, with a 3×3×4 mesh of k-points."}, "known_errors": ["This sort missed our check against the temperatures at which chlorosilanes and TiCl₄ begin to etch fluoride powders, which tests only an order. Over 17 cases, the energy of an atom's whole removal from one flat face in r²SCAN+rVV10 put 28 of 38 like pairs (74%) in the measured order, where the mark was 75% and chance gives 50%. Those cases rest on seven slabs, and no other ligand or sort of surface was tested.", "A search with twice the effort and another seed led DFT to a form of one of the changed surfaces over 0.1 eV lower in 11 of 46 repeated cases (by up to 1.33 eV). Those repeats were made without any deeper search. On halides, slabs with 1.5 to 2.1 times the atoms changed 12 cases' energies by 0.076 eV on average (2.1% of their mean size), and by at most 0.22. VASP, on the same structures and where it found the same total moments, changed 26 cases' energies by 0.035 eV on average (1.3% of their mean size), and by at most 0.18. A finer k-mesh changed 24 cases' energies by 0.007 eV on average (0.2% of their mean size), and by at most 0.08.", "With two or more ligands on the atom, one search alone can miss a far lower form. ", "Molecules and crystals passed our check of the changes between like cases, against measured or tabulated enthalpies, which include the vibrations that these energies lack. r²SCAN+rVV10's mean errors, with their shares of the enthalpies' mean size, were 0.17 eV (5%) for 19 sublimations of halides, 0.10 eV (9%) for 13 gaseous dimers and adducts, 0.31 eV (33%) for 9 gas reactions that each exchange two to four F for Cl (half of it from InF₃ alone) and 0.33 eV (35%) for 4 reactions that form gaseous acetylacetonates. In the first two groups its values mostly lie above the enthalpies. On r²SCAN+rVV10's structures the four shares were 4, 8, 50 and 52% in HSE06-D3(BJ); 11, 10, 39 and 46% in rev-vdW-DF2; 43, 42, 41 and 53% in RPBE; 4, 5, 35 and 24% in ωB97M-V.", "Energies are electronic ones, extrapolated to no smearing, with no zero-point, thermal or entropy terms and no spin–orbit coupling. They hold for this slab and coverage, and the slab's size wasn't varied for this case.", "These are differences between minima. No barrier was calculated, nor any decomposition of the ligands, and each gas is the one written molecule, though some would condense or form larger ones."], "values": [{"quantity": "energy to take up the last ligand from its acid", "definition": "[the surface with 1 Me₂amd on its Hf atom and 1 F fewer] + H(Me₂amd) → [the surface with 2 Me₂amd on its Hf atom and 2 F fewer] + HF", "eV": {"r²SCAN+rVV10": -0.03, "HSE06-D3(BJ)": -0.07, "rev-vdW-DF2": 0.08, "RPBE": 1.21, "ωB97M-V": -0.11}, "agreement": "The 4 methods with dispersion disagree on the sign, and span 0.19 eV."}, {"quantity": "energy for the atom to leave with its ligands", "definition": "[the surface with 2 Me₂amd on its Hf atom and 2 F fewer] → [the surface without its Hf atom and 4 F] + HfF₂(Me₂amd)₂", "eV": {"r²SCAN+rVV10": 4.21, "HSE06-D3(BJ)": 4.03, "rev-vdW-DF2": 3.43, "RPBE": 0.83, "ωB97M-V": 4.22}, "agreement": "The 4 methods with dispersion agree on the sign, and span 0.79 eV, or 19% of r²SCAN+rVV10's value. RPBE, without dispersion, has the same sign as r²SCAN+rVV10."}, {"quantity": "energy for the atom to leave as its plain halide", "definition": "[the starting surface] → [the surface without its Hf atom and 4 F] + HfF₄", "eV": {"r²SCAN+rVV10": 2.96, "HSE06-D3(BJ)": 2.79, "rev-vdW-DF2": 2.35, "RPBE": 1.16, "ωB97M-V": 2.95}, "agreement": "The 4 methods with dispersion agree on the sign, and span 0.61 eV, or 21% of r²SCAN+rVV10's value. RPBE, without dispersion, has the same sign as r²SCAN+rVV10."}, {"quantity": "energy of the whole removal from this site", "definition": "[the starting surface] + 2 H(Me₂amd) → [the surface without its Hf atom and 4 F] + HfF₂(Me₂amd)₂ + 2 HF", "eV": {"r²SCAN+rVV10": 3.6, "HSE06-D3(BJ)": 3.32, "rev-vdW-DF2": 3.06, "RPBE": 2.38, "ωB97M-V": 3.47}, "agreement": "The 4 methods with dispersion agree on the sign, and span 0.54 eV, or 15% of r²SCAN+rVV10's value. RPBE, without dispersion, has the same sign as r²SCAN+rVV10."}, {"quantity": "energy of the whole removal from the bulk crystal", "definition": "[one Hf atom's share of the bulk crystal] + 2 H(Me₂amd) → HfF₂(Me₂amd)₂ + 2 HF", "eV": {"r²SCAN+rVV10": 3.37, "HSE06-D3(BJ)": 2.91, "rev-vdW-DF2": 2.69, "RPBE": 1.71, "ωB97M-V": 3.3}, "agreement": "The 4 methods with dispersion agree on the sign, and span 0.68 eV, or 20% of r²SCAN+rVV10's value. RPBE, without dispersion, has the same sign as r²SCAN+rVV10."}], "states": {"about": "All of these are r²SCAN+rVV10's, unless a key names another method. An atom's number is its place in the cell, and a bonded neighbour is any atom within about 1.3 times the sum of the covalent radii. A slab's gap and edges are those of the whole thin slab at its k-points, surface states and underside included, so they aren't the material's own. Where a molecule has no bound empty level, its LUMO is a state of its box. The dipole is the whole cell's, and is positive where its positive end is on top. Numbers differ from state to state. Positions are those of the reacting atom, its ligands and their bonded neighbours, or of the atoms around a vacancy, with the vacuum along +z.", "each": [{"state": "the starting surface", "formula": "Hf₃₉F₁₅₆", "bonded_neighbours_Å": {"Hf13": "F174 1.88, F175 1.88, F153 2.07, F76 2.08, F77 2.09, F82 2.13"}, "bonds_that_tie_it_to_the_surface_Å": {"Hf13": [2.07, 2.08, 2.09, 2.13]}, "bader_charges_e": {"Hf13": 2.89}, "gap_eV": {"r²SCAN+rVV10": 6.02, "HSE06-D3(BJ)": 7.61}, "band_edges_from_the_vacuum_eV": {"r²SCAN+rVV10": {"highest_filled": -10.51, "lowest_empty": -4.49}, "HSE06-D3(BJ)": {"highest_filled": -11.7, "lowest_empty": -4.09}}, "dipole_e_Å": -0.11, "positions_Å": "Hf13 6.33 10.29 19.48; F76 5.63 12.05 18.63; F77 7.32 10.35 17.64; F82 4.81 9.64 18.13; F153 6.89 8.31 19.21; F174 7.81 11.00 20.38; F175 5.08 10.06 20.86"}, {"state": "the surface with 1 Me₂amd on its Hf atom and 1 F fewer", "formula": "Hf₃₉C₄H₉N₂F₁₅₅", "other_starts_relaxed_by_dft_lie_higher_by_eV": [0.01, 0.24], "bonded_neighbours_Å": {"Hf13": "F173 1.88, F174 2.13, F77 2.15, F76 2.17, F152 2.19, N199 2.15, N195 2.15, C197 2.59"}, "bonds_that_tie_it_to_the_surface_Å": {"Hf13": [2.13, 2.15, 2.17, 2.19]}, "ligands'_bonds_to_metal_atoms_Å": ["Me₂amd: N195–Hf13 2.15, C197–Hf13 2.59, N199–Hf13 2.15"], "rise_from_its_starting_place_Å": 0.07, "bader_charges_e": {"Hf13": 2.79, "N195": -1.35, "N199": -1.35, "sum over the ligands": -0.45}, "gap_eV": {"r²SCAN+rVV10": 2.38, "HSE06-D3(BJ)": 3.39}, "dipole_e_Å": 0.66}, {"state": "the surface with 2 Me₂amd on its Hf atom and 2 F fewer", "formula": "Hf₃₉C₈H₁₈N₄F₁₅₄", "other_starts_relaxed_by_dft_lie_higher_by_eV": [0.0], "bonded_neighbours_Å": {"Hf13": "N198 2.12, N213 2.16, N209 2.20, N194 2.24, F81 2.17, F152 2.19, F76 2.21, F173 2.27, C211 2.62, C196 2.64"}, "bonds_that_tie_it_to_the_surface_Å": {"Hf13": [2.17, 2.19, 2.21, 2.27]}, "ligands'_bonds_to_metal_atoms_Å": ["Me₂amd: N194–Hf13 2.24, C196–Hf13 2.64, N198–Hf13 2.12", "Me₂amd: N209–Hf13 2.20, C211–Hf13 2.62, N213–Hf13 2.16"], "rise_from_its_starting_place_Å": 0.14, "bader_charges_e": {"Hf13": 2.72, "N194": -1.35, "N198": -1.33, "N209": -1.34, "N213": -1.33, "sum over the ligands": -0.99}, "gap_eV": {"r²SCAN+rVV10": 2.01, "HSE06-D3(BJ)": 3.0}, "band_edges_from_the_vacuum_eV": {"r²SCAN+rVV10": {"highest_filled": -5.36, "lowest_empty": -3.35}, "HSE06-D3(BJ)": {"highest_filled": -5.93, "lowest_empty": -2.93}}, "dipole_e_Å": 1.02, "positions_Å": "Hf13 6.24 10.22 19.62; F76 7.26 10.42 17.67; F81 4.84 9.72 18.04; F152 6.99 8.27 18.97; F173 5.65 12.11 18.52; N194 4.80 8.82 20.61; C195 4.45 7.44 20.82; C196 4.15 9.82 21.16; C197 2.98 9.66 22.08; N198 4.68 11.01 20.81; C199 4.13 12.28 21.23; H200 5.31 6.80 20.60; H201 3.63 7.12 20.17; H202 4.15 7.23 21.85; H203 3.34 9.36 23.07; H204 2.32 8.87 21.72; H205 2.42 10.58 22.18; H206 4.21 12.41 22.31; H207 4.69 13.08 20.75; H208 3.08 12.39 20.94; N209 7.43 9.60 21.36; C210 7.66 8.42 22.16; C211 8.37 10.50 21.12; C212 9.75 10.50 21.68; N213 7.94 11.41 20.23; C214 8.82 12.41 19.69; H215 8.35 7.72 21.69; H216 8.05 8.67 23.15; H217 6.71 7.91 22.30; H218 9.83 9.86 22.55; H219 10.44 10.14 20.91; H220 10.06 11.52 21.93; H221 9.73 11.95 19.27; H222 9.11 13.16 20.43; H223 8.29 12.92 18.89"}, {"state": "H(Me₂amd)", "formula": "C₄H₁₀N₂", "other_starts_relaxed_by_dft_lie_higher_by_eV": [0.05], "bonded_neighbours_Å": {"H1": "N2 1.00"}, "bader_charges_e": {"H1": 0.39, "N6": -1.24}}, {"state": "HF", "formula": "HF", "bonded_neighbours_Å": {"H1": "F2 0.92"}, "bader_charges_e": {"H1": 0.72, "F2": -0.72}}, {"state": "the surface without its Hf atom and 4 F", "formula": "Hf₃₈F₁₅₂", "other_starts_relaxed_by_dft_lie_higher_by_eV": [0.0, 0.03, 0.03, 0.12], "bonded_neighbours_Å": {"F170": "Hf32 2.03, Hf9 2.42", "F75": "Hf35 2.17, Hf11 2.18", "Hf9": "8 F at 1.87 to 2.57", "Hf35": "F174 1.87, F149 2.04, F161 2.04, F155 2.13, F139 2.15, F75 2.17, F152 2.21", "Hf32": "F170 2.03, F152 2.04, F79 2.04, F80 2.07, F73 2.10, F154 2.11, F142 2.14", "F149": "Hf35 2.04, Hf20 2.21", "Hf20": "8 F at 1.90 to 2.27"}, "gap_eV": {"r²SCAN+rVV10": 6.05, "HSE06-D3(BJ)": 7.62}, "dipole_e_Å": 0.03, "positions_Å": "Hf9 4.80 12.93 17.19; Hf20 10.87 8.55 17.15; Hf32 4.08 8.89 16.50; Hf35 7.25 6.85 17.81; F75 7.18 8.93 17.17; F149 9.14 7.55 18.10; F170 4.79 10.53 17.47"}, {"state": "HfF₂(Me₂amd)₂", "formula": "HfC₈H₁₈N₄F₂", "bonded_neighbours_Å": {"Hf1": "F2 1.92, F3 1.93, N8 2.19, N19 2.19, N4 2.25, N23 2.25, C6 2.67, C21 2.67"}, "bader_charges_e": {"Hf1": 2.71, "F2": -0.73, "F3": -0.73, "N4": -1.35, "N8": -1.34, "N19": -1.34, "N23": -1.35}, "homo_lumo_gap_eV": {"r²SCAN+rVV10": 3.84, "HSE06-D3(BJ)": 4.8}, "positions_Å": "Hf1 10.60 8.85 10.32; F2 11.18 9.82 11.89; F3 11.46 7.17 10.69; N4 10.42 10.70 9.06; C5 9.69 11.93 8.90; C6 11.40 10.33 8.25; C7 11.88 11.10 7.06; N8 11.94 9.16 8.62; C9 13.00 8.53 7.87; H10 8.94 11.99 9.69; H11 9.16 11.98 7.94; H12 10.32 12.82 8.98; H13 11.70 10.51 6.15; H14 12.95 11.26 7.12; H15 11.37 12.06 6.96; H16 12.71 8.33 6.83; H17 13.91 9.13 7.85; H18 13.24 7.58 8.34; N19 8.53 8.91 11.05; C20 7.72 9.43 12.11; C21 8.02 8.24 10.01; C22 6.56 7.94 9.89; N23 8.95 7.90 9.13; C24 8.67 7.14 7.94; H25 8.36 9.94 12.83; H26 7.18 8.64 12.65; H27 6.97 10.16 11.76; H28 5.99 8.87 9.88; H29 6.33 7.37 9.00; H30 6.23 7.37 10.77; H31 7.97 7.65 7.27; H32 8.26 6.15 8.17; H33 9.60 6.99 7.40"}, {"state": "HfF₄", "formula": "HfF₄", "bonded_neighbours_Å": {"Hf1": "F5 1.89, F2 1.89, F4 1.89, F3 1.89"}, "bader_charges_e": {"Hf1": 2.78, "F5": -0.69}}]}, "run_times": ["r²SCAN+rVV10 relaxation in our DFT code, with the learned potential PET-MAD choosing the steps, 16 runs (190 to 223 atoms): 114 to 1,067 s each on 16 vCPUs (AMD EPYC, Intel Xeon).", "r²SCAN+rVV10 single point in our DFT code, with a search for lower electronic states, 16 runs (190 to 223 atoms): 252 to 1,212 s each on 16 vCPUs (AMD EPYC, AMD EPYC 9755, Intel Xeon).", "search for low forms with the learned potential PET-MAD and D3(BJ), 8 runs (190 to 223 atoms): 3,311 to 8,924 s each on 16 vCPUs (AMD EPYC, Intel Xeon).", "rev-vdW-DF2 single point in our DFT code, with a search for lower electronic states, 5 runs (190 to 223 atoms): 109 to 539 s each on 16 vCPUs (AMD EPYC, Intel Xeon, Intel Xeon Platinum 8259CL).", "RPBE single point in our DFT code, with a search for lower electronic states, 5 runs (190 to 223 atoms): 140 to 385 s each on 16 vCPUs (Intel Xeon, Intel Xeon 6975P-C).", "HSE06-D3(BJ) single point in our DFT code, with a search for lower electronic states (195 atoms): 31 s on one H200.", "ωB97M-V single point in our DFT code, with a search for lower electronic states (195 atoms): 111 s on one H200.", "HSE06-D3(BJ) single point in our DFT code, with a search for lower electronic states, 4 runs (190 to 223 atoms): 33 to 43 s each on one H100.", "ωB97M-V single point in our DFT code, with a search for lower electronic states, 4 runs (190 to 223 atoms): 108 to 123 s each on one H100.", "search for a molecule's low forms with the learned potential OrbMol-v2, 4 runs (2 to 33 atoms): 16 to 343 s each on 8 vCPUs (AMD EPYC, Intel Xeon).", "r²SCAN+rVV10 relaxation of a molecule in our DFT code, with the learned potential OrbMol-v2 choosing the steps, 5 runs (2 to 33 atoms): 12 to 128 s each on 16 vCPUs (AMD EPYC).", "r²SCAN+rVV10 single point of a molecule in our DFT code, with a search for lower electronic states, 4 runs (2 to 16 atoms): 32 to 57 s each on 8 vCPUs (AMD EPYC).", "rev-vdW-DF2 single point of a molecule in our DFT code, with a search for lower electronic states, 3 runs (2 to 16 atoms): 18 to 47 s each on 8 vCPUs (AMD EPYC).", "RPBE single point of a molecule in our DFT code, with a search for lower electronic states, 3 runs (2 to 16 atoms): 9 to 29 s each on 8 vCPUs (AMD EPYC).", "HSE06-D3(BJ) single point of a molecule in our DFT code, with a search for lower electronic states (16 atoms): 27 s on 16 vCPUs (AMD EPYC).", "ωB97M-V single point of a molecule in our DFT code, with a search for lower electronic states (16 atoms): 129 s on 16 vCPUs (AMD EPYC).", "HSE06-D3(BJ) single point of a molecule in our DFT code, with a search for lower electronic states (2 atoms): 19 s on 8 vCPUs (AMD EPYC).", "ωB97M-V single point of a molecule in our DFT code, with a search for lower electronic states (2 atoms): 66 s on 8 vCPUs (AMD EPYC).", "r²SCAN+rVV10 single point of a molecule in our DFT code, with a search for lower electronic states (33 atoms): 122 s on 16 vCPUs (AMD EPYC).", "rev-vdW-DF2 single point of a molecule in our DFT code, with a search for lower electronic states (33 atoms): 57 s on 16 vCPUs (AMD EPYC).", "RPBE single point of a molecule in our DFT code, with a search for lower electronic states (33 atoms): 50 s on 16 vCPUs (AMD EPYC).", "HSE06-D3(BJ) single point of a molecule in our DFT code, with a search for lower electronic states, 2 runs (5 to 33 atoms): 11 to 15 s each on one H200.", "ωB97M-V single point of a molecule in our DFT code, with a search for lower electronic states (33 atoms): 50 s on one H200.", "ωB97M-V single point of a molecule in our DFT code, with a search for lower electronic states (5 atoms): 17 s on one H100.", "r²SCAN+rVV10 single point of the bulk crystal in our DFT code, with a search for lower electronic states (30 atoms): 32 s on 16 vCPUs (AMD EPYC).", "rev-vdW-DF2 single point of the bulk crystal in our DFT code, with a search for lower electronic states (30 atoms): 13 s on 16 vCPUs (AMD EPYC).", "RPBE single point of the bulk crystal in our DFT code, with a search for lower electronic states (30 atoms): 12 s on 16 vCPUs (AMD EPYC).", "HSE06-D3(BJ) single point of the bulk crystal in our DFT code, with a search for lower electronic states (30 atoms): 26 s on one H200.", "ωB97M-V single point of the bulk crystal in our DFT code, with a search for lower electronic states (30 atoms): 43 s on one H200."]}